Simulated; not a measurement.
{"formula": "ZnAl2S4", "space_group": "Fd-3m", "property": "point defect", "of": {"defect": "S on Zn's site"}, "method": {"name": "r²SCAN supercell at one k-point, searched from several starting structures in PBEsol, corrected for its size, and set against HSE06's band edges", "program": "VASP 6.6.1, with our DFT code for the band edges and the permittivity, and pydefect 0.10.1 for the correction", "known_error": "This sort of defect wasn't checked systematically, but donors' levels deeper than 0.1 eV were 0.4 eV from measured ones on average, and anion vacancies' 0.6 eV; formation energies were 0.5 eV off for Schottky and Frenkel pairs, nearly all in halides, and a like calculation of neutral oxygen vacancies was 0.8 eV off."}, "notes": ["The remaining notes are on the crystal's structure and ground state.", "The gap in r²SCAN is typically 20 to 30% too narrow, by our tests."], "caution": "Some of these results are doubtful; see the notes after them.", "structure": {"origin_choice": 2, "cell": {"a": 10.017}, "sites": [["Zn", "8a", 0.125, 0.125, 0.125], ["Al", "16d", 0.5, 0.5, 0.5], ["S", "32e", 0.2593, 0.2593, 0.2593]], "relaxed_in": "r²SCAN", "starting_structure": "a measured one from the Crystallography Open Database"}, "values": {"host_band_gap_eV": 3.43, "stable_charges": [2, 1, 0, -1, -2], "transition_levels": [{"charges": "+2/+1", "above_valence_band_eV": 0.66, "below_conduction_band_eV": 2.77}, {"charges": "+1/0", "above_valence_band_eV": 0.88, "below_conduction_band_eV": 2.55}, {"charges": "0/-1", "above_valence_band_eV": 2.09, "below_conduction_band_eV": 1.34}, {"charges": "-1/-2", "above_valence_band_eV": 2.56, "below_conduction_band_eV": 0.87}], "formation_energy_with_fermi_level_at_valence_band_top_eV": {"+2": 0.34, "+1": 1.0, "0": 1.88, "-1": 3.97, "-2": 6.53}, "formation_energy_with_fermi_level_in_mid_gap_eV": 1.88, "growth_for_these_energies": {"favours_the_defect": "most", "chemical_potentials_from_elements_at_0_K_eV": {"S": 0.0, "Zn": -2.21}, "in_equilibrium_with": ["elemental S", "solid Al₂S₃ from the Materials Project"]}, "opposite_growth": {"chemical_potentials_from_elements_at_0_K_eV": {"S": -2.11, "Zn": 0.0}, "in_equilibrium_with": ["elemental Al", "elemental Zn"], "adds_to_formation_energy_eV": 4.31}, "unpaired_electrons": {"+2": 0, "+1": 1, "0": 0, "-1": 1, "-2": 0}, "capture_of_a_carrier": {"charge_before": -1, "captures": "hole", "zero_phonon_line_eV": 2.09, "relaxation_energy_eV": 1.0, "mean_phonon_energy_meV": 22, "huang_rhys_factor": 46.2, "classical_barrier_to_nonradiative_capture_eV": 0.3, "emission_peak_if_radiative_eV": 1.09, "emission_width_at_300_K_eV": 0.55}}, "ground_state": {"method": "r²SCAN", "program": "our DFT code", "energy_above_hull_meV_per_atom": 0, "magnetic_order": "none"}, "notes_on_the_results": {"notes": ["Charges from +4 to −2 were calculated, in a supercell of 56 atoms whose images lie 10.0 Å apart. There, at one mean-value k-point, away from Γ, VASP relaxed 24 defect structures with PBEsol, and then, with r²SCAN, the best at each charge that the defect held. A relaxation stops, often at its first step in the second functional, once it is predicted to gain under 4 meV more in the first or 8 meV in the second, and that gain is counted. One that runs out of steps may have up to 50 meV left. The size correction (after Kumagai and Oba) uses a static permittivity of 10.6.", "Aligned by the mean electrostatic potential, HSE06's valence-band top lies 0.43 eV below r²SCAN's, and its conduction-band bottom 0.08 eV above r²SCAN's, whose gap is 2.92 eV with the supercell's settings. Unless it is said below, a deep level stays put while those edges move, so its depth changes by that edge's shift.", "At a charge of +2, it has 4 S at 2.01 to 2.50 Å, where Zn had 4 S at 2.33 Å. At a charge of +1, with one unpaired electron and 59% of the atoms' spin on two S, it has 3 S at 2.28 Å, where Zn had 4 S at 2.33 Å (of which 1 S is now 3.10 Å away), and lies 0.7 Å off the site. At a charge of 0, it has 3 S at 2.29 Å, where Zn had 4 S at 2.33 Å (of which 1 S is now 3.17 Å away), and lies 0.8 Å off the site. At a charge of −1, with one unpaired electron and 61% of the atoms' spin on one S, it has 2 S at 2.19 to 2.23 Å, where Zn had 4 S at 2.33 Å (of which 2 S are now 2.88 to 3.14 Å away), and lies 0.9 Å off the site. At a charge of −2, it has 2 S at 2.18 to 2.22 Å, where Zn had 4 S at 2.33 Å (of which 2 S are now 3.16 to 3.20 Å away), and lies 1.1 Å off the site.", "At a charge of −1 the defect can capture a hole from the valence-band top, which frees 2.09 eV. The atoms then move, by 5.8 amu^½ Å in mass-weighted distance, and give 1.00 eV to phonons, so the emission peaks at 1.09 eV. Of that relaxation, 0.11 eV is the correction for the cell's size, mostly for the ions' polarisation beyond it. The motion and its forces are only those within the cell. By the forces that set off that motion, the phonons' mean energy is 22 meV, and so the Huang–Rhys factor is 46. That makes the band 0.35 eV wide at half its height in the cold, and 0.55 eV at 300 K. The two states' parabolas cross 0.30 eV up, which is the classical barrier to capture without light. Any error in HSE06's gap passes into these energies. Stiff modes rule the phonons' mean energy, so the Huang–Rhys factor is a lower bound. In our tests in GaN, this method's emission peaks were 0.15 to 0.9 eV too low.", "With the Fermi level less than 0.17 eV below the conduction-band bottom its energy is below zero, so it would form until it had pushed the Fermi level back.", "The charge +1 is stable by only 0.11 eV, which is within this method's error, so it may not be stable at all. Only the nearest neighbours are listed, so longer bonds may be left out. HSE06 often makes so wide a gap too narrow, by a few tenths of an eV or, in the widest, by over 2 eV, so levels may lie further from one edge or both than is given, and one just inside the true gap may be missed. The edges' error also passes into the formation energies of charged states, and of those with a shallow or localised carrier."]}, "run_times": {"this_property": ["Our DFT code, r²SCAN single point (14 atoms, 4×4×4 k-mesh): 5 s on 4 vCPUs (Intel Xeon).", "Our DFT code, HSE06 single point with band energies (14 atoms, 4×4×4 k-mesh, bands at 1 k-point): 45 s on 16 vCPUs (Intel Xeon).", "Our DFT code, r²SCAN single point with band energies (14 atoms, 4×4×4 k-mesh, bands at 4 k-points): 5 s on 4 vCPUs (Intel Xeon).", "Our DFT code, r²SCAN DFPT Γ-point phonons, permittivity and Born charges with their ground state (14 atoms, 4×4×4 k-mesh, further k-points of its own for the field's response): 23 s on 16 vCPUs (Intel Xeon).", "pydefect, finite-size charge corrections, 24 runs: 2 to 3 s each on 4 vCPUs, summing to 58 s.", "Its runs, timed or not, include those on the perfect crystal, and any on an element, but not those behind its hull of competing phases."]}}